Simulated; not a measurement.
{"material": "amorphous Y₃₇Si₃₃Al₃₀ oxynitride with 15% N", "nominal_atomic_percent": {"Al": 11.77, "N": 9.11, "O": 51.65, "Si": 12.95, "Y": 14.52}, "how_its_cells_were_made": "The learned potential PET-MAD-S 1.6 cooled 6 melts of about 101 atoms (starting temperature 3700 to 4400 K) at 82 to 97 K/ps, with its pressure corrected to DFT's, to 45% of their starting temperature, and then to 300 K in a few ps. VASP, in r²SCAN+rVV10 without spin, then relaxed each glass's atoms and volume at 0 K. Springs kept the hot anions from pairing. So fast a quench leaves more disorder than a real glass has, and the composition may really crystallise or unmix.", "cell": "Number 6 of 6. One cell's values scatter about the glass's.", "atoms_in_the_cell": {"Al": 12, "N": 9, "O": 53, "Si": 13, "Y": 15}, "structure": {"method": "A learned potential's quench, last relaxed in r²SCAN+rVV10 by our DFT code.", "cubic_cell_side_angstrom": 10.917, "positions_angstrom": {"Al": [[3.92, 3.59, 5.0], [5.72, 7.56, 8.34], [2.43, 7.09, 9.74], [6.82, 0.28, 5.1], [10.15, 0.64, 9.23], [3.07, 3.36, 10.4], [2.12, 2.92, 2.26], [9.47, 3.2, 0.6], [2.32, 10.38, 2.0], [3.31, 6.43, 6.74], [6.56, 8.2, 5.37], [10.92, 10.44, 4.39]], "N": [[1.44, 6.82, 0.43], [6.55, 6.25, 9.39], [1.11, 7.29, 3.19], [0.67, 1.76, 2.25], [1.31, 10.63, 0.48], [7.09, 0.73, 9.32], [2.69, 10.91, 6.59], [7.15, 3.18, 8.0], [4.65, 10.9, 10.72]], "O": [[7.63, 0.92, 6.48], [0.81, 0.5, 8.44], [3.84, 0.28, 2.41], [9.85, 9.86, 9.29], [2.39, 6.14, 8.24], [4.5, 4.3, 9.87], [4.97, 6.44, 7.19], [4.73, 0.34, 8.13], [10.02, 1.07, 4.34], [10.23, 1.66, 10.78], [2.2, 8.76, 9.22], [5.74, 5.43, 0.94], [7.35, 9.58, 4.65], [7.86, 3.72, 0.29], [6.21, 10.33, 1.74], [8.71, 7.83, 10.53], [3.16, 2.58, 0.96], [8.8, 6.32, 7.25], [10.71, 7.24, 8.55], [3.05, 8.71, 1.74], [9.8, 10.54, 1.51], [2.83, 7.97, 6.1], [9.33, 1.67, 8.12], [9.8, 6.26, 4.12], [10.71, 3.54, 4.29], [0.46, 6.6, 6.18], [2.65, 3.33, 3.86], [5.81, 9.06, 9.36], [0.21, 10.4, 6.16], [2.81, 2.31, 9.04], [10.69, 4.48, 7.52], [1.65, 4.39, 10.2], [9.98, 9.0, 4.06], [4.13, 6.96, 10.29], [3.43, 6.26, 2.49], [9.17, 2.72, 2.3], [6.77, 8.31, 7.11], [1.58, 10.24, 3.62], [7.1, 1.29, 3.76], [7.73, 5.22, 2.85], [5.09, 0.03, 5.53], [4.1, 2.41, 6.32], [8.28, 4.32, 5.3], [5.37, 4.2, 4.22], [5.06, 8.04, 4.45], [2.95, 4.9, 5.89], [10.2, 4.83, 0.36], [6.71, 7.74, 1.87], [0.9, 2.2, 6.51], [7.23, 6.62, 4.91], [1.29, 4.52, 1.95], [5.78, 2.02, 1.26], [9.56, 7.69, 1.94]], "Si": [[10.39, 2.29, 3.31], [0.88, 5.16, 0.51], [10.4, 6.08, 7.37], [5.1, 0.57, 1.37], [4.16, 0.82, 6.65], [2.26, 7.24, 1.98], [8.34, 5.59, 4.3], [5.24, 5.71, 10.34], [1.18, 0.65, 6.85], [7.66, 1.59, 7.96], [5.7, 10.73, 9.37], [10.41, 7.6, 3.32], [0.06, 0.68, 1.08]], "Y": [[1.14, 8.55, 7.29], [2.67, 0.09, 9.56], [1.89, 3.84, 7.77], [3.48, 9.49, 4.7], [8.04, 9.5, 2.54], [6.89, 3.07, 2.8], [9.64, 2.8, 6.19], [10.64, 8.67, 0.11], [5.16, 8.66, 0.67], [7.99, 6.13, 0.7], [8.56, 8.24, 8.53], [6.31, 2.86, 10.1], [5.49, 6.22, 3.16], [6.93, 5.13, 7.11], [1.25, 5.24, 4.24]]}}, "density": {"method": "The volume that VASP's r²SCAN+rVV10 gave after the learned potential's quench.", "known_error": "It was 4% from the measured density (root mean square) in 45 oxide glasses and dense films.", "g_per_cm3": 3.82}, "thermal_conductivity": {"method": "Calculated by the harmonic theory of Allen and Feldman, in r²SCAN+rVV10 without spin, by our plane-wave PAW DFT code. That relaxed the cell's atoms again at its volume, to 0.003 eV/Å, and found its force constants by perturbation theory, at 500 eV and Γ. They were interpolated to 4×4×4 wavevectors, with the long-ranged forces of the Born charges. A mode's diffusivity sums its couplings to the others by the heat flux, and we gave that sum's delta function a Gaussian's standard deviation of 1.3 meV, which is four spacings of the lower half of the modes. The modes have Bose–Einstein statistics, and the structure is frozen at every temperature. Anharmonicity, the long free paths of sound waves, any electrons' heat and a film's interfaces are left out.", "known_error": "It usually reads low, and it failed its check on films. For about 55 bulk oxide glasses at room temperature, it gave a median 0.8 of the measured value, and 0.65 to 1.1 for eight in ten. About a quarter of those were measured as diffusivities, which we multiplied by our own heat capacities. For 19 oxide and nitride films the median was 0.8 too, but that range was 0.5 to 1.6, and it predicted the changes between one laboratory's films no better than assuming none. In–Zn and In–Ga–Zn oxides read 0.45 to 0.75, and no oxide of Hf or Zr could be checked. Other temperatures are nearly unchecked, and the cold values can be much lower still, as Si₃N₄'s was at 100 K.", "at_300_k_w_per_m_k": 0.89, "along_x_y_and_z_at_300_k_w_per_m_k": [0.85, 0.963, 0.858], "by_temperature_w_per_m_k": {"100 K": 0.451, "150 K": 0.623, "200 K": 0.743, "250 K": 0.829, "300 K": 0.89, "400 K": 0.97, "500 K": 1.02, "600 K": 1.05}}, "dielectric_response": {"method": "Perturbation theory in r²SCAN+rVV10 by our DFT code, on a shifted 2×2×2 mesh, with the ions' part from the harmonic modes at Γ. One soft mode can dominate that part in a cell.", "known_error": "These weren't themselves checked against measurements. In 356 oxide cells both constants were a median 2% above those of a method in VASP, whose static constant erred by about 25% against measured oxides. That one was 1.6 to 1.8 times too high for five of nine films with much La or Zr, and only 0.4 to 0.6 of the four highest measured constants, those of Nb₂O₅, SrTa₂O₆, LaLuO₃ and a bismuth borate.", "electronic_dielectric_constant": 3.29, "static_dielectric_constant": 13.5, "mean_born_charges_e": {"Al": 2.76, "N": -2.35, "O": -2.02, "Si": 3.11, "Y": 3.65}}, "run_times": ["r²SCAN+rVV10 relaxation, perturbation theory with a field and Allen–Feldman sums in our DFT code (102 atoms): 409 s on 16 vCPUs (AMD EPYC)."]}